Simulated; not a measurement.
{"formula": "K2CaMgH6", "space_group": "Fm-3m", "property": "orbital make-up of the electronic states", "method": {"name": "r²SCAN, with Löwdin's projections of the states", "program": "our DFT code", "known_error": "In our tests on 61 crystals, our DFT code and VASP agreed within 0.05 eV on a centre and 1 point on a share nine times in ten, but another choice of orbitals often changes a share by 10 to 60% of itself, and typically moves a centre by 0.1 eV, or by 0.3 for an early metal's d and 0.7 for a metal's p."}, "notes": ["Our DFT code projects the states on free atoms' orbitals, made orthogonal by Löwdin's method, and our own script averages over energy, so counts and shares are approximate.", "A shell's centre is the mean energy of the middle 80% of its filled states, over all its element's atoms, and its marks are the means around their 10% and 90% points. Its count includes its share of the bonds, so a formally empty shell has one too.", "Energies are from the valence-band top, and states are counted down to −12 eV, or −17 for K 3p. A shell may have gaps between its marks, so its centre is a mean and needn't be a level. Weight in a distant band can pull a mark far out, and the centre too.", "The shares of the highest filled and the lowest empty state are means over any states that are degenerate with them. Those within 0.3 eV can differ, since a flatter band nearby can outweigh that state.", "The rest of the states lies in shells that aren't named, such as most elements' outer s, or in no orbital, as between the atoms. At the lowest empty state it is so large that the named shells are a poor description. Most metals' empty p shells aren't projected on, so their neighbours' counts and shares take in part of that weight.", "The empty d shell of Ca is projected on for the shares, and not for the counts.", "The d shell of Ca is wide enough to take in part of the neighbours' states, so its weight in the filled states can be too high.", "The remaining notes are on the crystal's structure and ground state.", "The gap in r²SCAN is typically 20 to 30% too narrow, by our tests."], "structure": {"cell": {"a": 8.423}, "sites": [["K", "8c", 0.25, 0.25, 0.25], ["Ca", "4a", 0, 0, 0], ["Mg", "4b", 0.5, 0.5, 0.5], ["H", "24e", 0.2645, 0, 0]], "relaxed_in": "r²SCAN", "starting_structure": "a calculated one from the Open Quantum Materials Database"}, "values": {"filled_shells": {"K 3p": {"electrons_per_atom": 6.0, "centre_eV": -12.7, "lower_mark_eV": -12.8, "upper_mark_eV": -12.6}, "H 1s": {"electrons_per_atom": 1.6, "centre_eV": -1.04, "lower_mark_eV": -2.7, "upper_mark_eV": -0.1}}, "shares_within_0.3_eV_of_the_valence_band_top_percent": {"H 1s": 88, "Ca 3d": 9, "the rest": 3}, "shares_within_0.3_eV_of_the_conduction_band_bottom_percent": {"Ca 3d": 62, "H 1s": 1, "the rest": 37}, "shares_of_the_highest_filled_state_percent": {"H 1s": 90, "Ca 3d": 7, "the rest": 3}, "shares_of_the_lowest_empty_state_percent": {"Ca 3d": 60, "the rest": 40}}, "ground_state": {"method": "r²SCAN", "program": "our DFT code", "energy_above_hull_meV_per_atom": 32, "magnetic_order": "none"}, "notes_on_the_results": {"notes": ["The highest energy at which K 3p holds most of the states is −12.61 eV, and the next band begins 8.40 eV above that."]}, "run_times": {"this_property": ["Our DFT code, r²SCAN single point with density of states, 2 runs (10 atoms, 5×5×5 k-mesh, 12×12×12 k-mesh for the density of states): 5 to 7 s each on 16 vCPUs (Intel Xeon).", "Of these, the runs added for the analysis of the shells (methods run: r²SCAN) used 80 vCPU-seconds.", "Of these, the runs added for the analysis of the band edges (methods run: r²SCAN) used 1.9 vCPU-minutes.", "A calculation may also rest on runs that weren't added for it."]}}